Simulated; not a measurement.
{"series": "Hf through openings in monolayer 1H-MoSe₂", "what_changes": "the opening", "about": "These values are gathered from the members' own records, and the series may have further members that aren't given here. A pair of members is compared in the methods that have both. The methods disagree on it if two put it in opposite orders, each by more than any stated margin, and it's otherwise too close to tell if one is within that margin. Signs are counted likewise. A percentage is null where the mean size is within the margin. Agreement between methods doesn't show that they're right.", "quantities": [{"quantity": "the barrier for one neutral atom to pass through, from where it lands on the upper face (0 where it falls into the opening; a low one can hide a deep trap, as it leaves out the energy to get away), in eV", "methods_and_checks": ["Plane-wave PAW DFT in our DFT code, on a neutral, free-standing sheet. r²SCAN+rVV10 (in TaS₂ and NbS₂, rev-vdW-DF2) relaxed the minima and paths, which the learned potential PET-MAD-S 1.6 proposed, and the other functionals are single points at its structures. The barriers are unchecked, as we found no measured one for a metal's passage through a known opening. Against related measurements, mostly on supported sheets or bulk crystals, r²SCAN+rVV10 missed two of our marks. Taking a top under the free atom's energy plus 0.3 eV as passable, it gave 4 of 5 reported outcomes (3 of them inferred with DFT's help), but not the only one that was blocked, Au at bilayer silica. For K on graphene it gave a binding 46% (0.46 eV) stronger, and a height just over 7% lower, than those on graphite, against marks of 25% and 7%. It met our marks on 6 bond lengths in graphene's holes (1.2% off on average; 4 are EXAFS fits of N-doped carbon powders) and on adatoms' sites and magnetism (5 of 6 right, but not Co's site). The search can miss a lower path or minimum. A second one, with other random starts and twice the effort, moved 5 of 58 random cases' barriers by over 0.1 eV: one down by 0.4 eV (53%), and four up by 8 to 14%. Another learned potential led DFT to a barrier over 0.1 eV lower in 2 of 27 (by 4 to 5%), and to such a deeper minimum in 1 of 28 (by 7% of its binding). Cells about twice as large moved 10 barriers by 0.05 eV on average (1.5% of their mean, but 45% of the smallest), and their binding energies by up to 7%, though the cases that depend most on the k-mesh weren't among them. In 4 cases VASP, on the same structures, differed by up to 0.02 eV in the barrier (at most 8%) and up to 0.13 eV in the binding energy (29% of that one)."], "members": [{"member": "O in place of one Se of the upper face", "note": "On the way from below the atom meets a trap, out of which it has to climb about 1.8 eV in r²SCAN+rVV10, more than the barrier from that side. The highest hop stays outside the sheet, on one face, so the crossing itself is easier than the barrier. A negative barrier means that those single points put the top's structure under the landing's, so that they show no barrier at that structure. In r²SCAN+rVV10 the opening holds the atom 2.3 eV more tightly than the perfect sheet does, so getting away costs more than passing.", "r²SCAN+rVV10": 1.93, "HSE06+rVV10": 2.16, "rev-vdW-DF2": 1.85, "RPBE": 1.58}, {"member": "no defect", "note": "A trap lies on the path, out of which the atom has to climb about 2.6 eV in r²SCAN+rVV10, more than the barrier from above. The highest hop stays outside the sheet, on one face, so the crossing itself is easier than the barrier. In r²SCAN+rVV10 the cell's moment is 4 μB at the upper landing and 2 at the top, so the barrier assumes that the spin changes freely on the way. The top is a crossing of two electronic states, and not a smooth saddle. Other functionals would put that crossing elsewhere, so their single points there are probably too low. Another proposed path gave no reliable top, and could be lower.", "r²SCAN+rVV10": 0.31, "HSE06+rVV10": 0.29, "rev-vdW-DF2": 0.26, "RPBE": 0.32}, {"member": "one Mo vacancy", "note": "A trap lies on the path, out of which the atom has to climb about 6.8 eV in r²SCAN+rVV10, more than the barrier from above. A negative barrier means that those single points put the top's structure under the landing's, so that they show no barrier at that structure. In r²SCAN+rVV10 the opening holds the atom 11.1 eV more tightly than the perfect sheet does, so getting away costs more than passing.", "r²SCAN+rVV10": 0.06, "HSE06+rVV10": -0.07, "rev-vdW-DF2": 0.12, "RPBE": 0.13}, {"member": "one Se vacancy in the upper face", "note": "On the way from below the atom meets a trap, out of which it has to climb about 1.6 eV in r²SCAN+rVV10, more than the barrier from that side. The highest hop stays outside the sheet, on one face, so the crossing itself is easier than the barrier. A negative barrier means that those single points put the top's structure under the landing's, so that they show no barrier at that structure. In r²SCAN+rVV10 the cell's moment is 0 μB at the upper landing and 2 at the top, so the barrier assumes that the spin changes freely on the way. In r²SCAN+rVV10 the opening holds the atom 4.6 eV more tightly than the perfect sheet does, so getting away costs more than passing.", "r²SCAN+rVV10": 4.17, "HSE06+rVV10": 4.26, "rev-vdW-DF2": 4.24, "RPBE": 4.07}, {"member": "two Se vacancies, one in each face and as close as they can be", "note": "In r²SCAN+rVV10 the opening holds the atom 4.0 eV more tightly than the perfect sheet does, so getting away costs more than passing.", "r²SCAN+rVV10": 2.19, "HSE06+rVV10": 1.95, "rev-vdW-DF2": 2.21, "RPBE": 2.34}, {"member": "a vacancy of one Mo and three of its Se neighbours (cut from the upper face)", "note": "From above the atom relaxes as far as it does from below, so no barrier was found on the way in. What holds it back is the depth of its minimum. In r²SCAN+rVV10 the opening holds the atom 6.1 eV more tightly than the perfect sheet does, so getting away costs more than passing.", "r²SCAN+rVV10": 0.0}, {"member": "two neighbouring empty Se columns", "note": "In r²SCAN+rVV10 the opening holds the atom 4.9 eV more tightly than the perfect sheet does, so getting away costs more than passing.", "r²SCAN+rVV10": 0.97, "HSE06+rVV10": 0.68, "rev-vdW-DF2": 1.0, "RPBE": 1.19}, {"member": "a vacancy of one Mo and all its six Se neighbours", "note": "A trap lies on the path, out of which the atom has to climb about 0.4 eV in r²SCAN+rVV10, more than the barrier from above. A negative barrier means that those single points put the top's structure under the landing's, so that they show no barrier at that structure. In r²SCAN+rVV10 the opening holds the atom 7.0 eV more tightly than the perfect sheet does, so getting away costs more than passing. ", "r²SCAN+rVV10": 0.15, "HSE06+rVV10": -0.08, "rev-vdW-DF2": 0.21, "RPBE": 0.29}], "agreement": {"margin": 0.1, "all methods": {"on_each_member's_sign": {"agree": 5, "disagree": 0, "too_close_to_tell": 2}, "on_each_pair's_order": {"agree": 18, "disagree": 1, "too_close_to_tell": 2}}, "HSE06+rVV10 against r²SCAN+rVV10": {"on_each_member's_sign": {"agree": 5, "disagree": 0, "too_close_to_tell": 2}, "on_each_pair's_order": {"agree": 19, "disagree": 1, "too_close_to_tell": 1}, "mean_difference": -0.0843, "mean_absolute_difference_as_percent_of_the_mean_size": 12.6, "mean_absolute_difference_in_changes_between_members_as_percent_of_their_mean_size": 13.5}, "rev-vdW-DF2 against r²SCAN+rVV10": {"on_each_member's_sign": {"agree": 6, "disagree": 0, "too_close_to_tell": 1}, "on_each_pair's_order": {"agree": 19, "disagree": 0, "too_close_to_tell": 2}, "mean_difference": 0.0157, "mean_absolute_difference_as_percent_of_the_mean_size": 3.8, "mean_absolute_difference_in_changes_between_members_as_percent_of_their_mean_size": 3.9}, "RPBE against r²SCAN+rVV10": {"on_each_member's_sign": {"agree": 6, "disagree": 0, "too_close_to_tell": 1}, "on_each_pair's_order": {"agree": 19, "disagree": 0, "too_close_to_tell": 2}, "mean_difference": 0.02, "mean_absolute_difference_as_percent_of_the_mean_size": 10.6, "mean_absolute_difference_in_changes_between_members_as_percent_of_their_mean_size": 13.0}}}, {"quantity": "the atom's binding energy in the deepest minimum that was found at the opening with the sheet's atoms in their places, from the free atom (positive where it binds), in eV", "methods_and_checks": ["Plane-wave PAW DFT in our DFT code, on a neutral, free-standing sheet. r²SCAN+rVV10 (in TaS₂ and NbS₂, rev-vdW-DF2) relaxed the minima and paths, which the learned potential PET-MAD-S 1.6 proposed, and the other functionals are single points at its structures. The barriers are unchecked, as we found no measured one for a metal's passage through a known opening. Against related measurements, mostly on supported sheets or bulk crystals, r²SCAN+rVV10 missed two of our marks. Taking a top under the free atom's energy plus 0.3 eV as passable, it gave 4 of 5 reported outcomes (3 of them inferred with DFT's help), but not the only one that was blocked, Au at bilayer silica. For K on graphene it gave a binding 46% (0.46 eV) stronger, and a height just over 7% lower, than those on graphite, against marks of 25% and 7%. It met our marks on 6 bond lengths in graphene's holes (1.2% off on average; 4 are EXAFS fits of N-doped carbon powders) and on adatoms' sites and magnetism (5 of 6 right, but not Co's site). The search can miss a lower path or minimum. A second one, with other random starts and twice the effort, moved 5 of 58 random cases' barriers by over 0.1 eV: one down by 0.4 eV (53%), and four up by 8 to 14%. Another learned potential led DFT to a barrier over 0.1 eV lower in 2 of 27 (by 4 to 5%), and to such a deeper minimum in 1 of 28 (by 7% of its binding). Cells about twice as large moved 10 barriers by 0.05 eV on average (1.5% of their mean, but 45% of the smallest), and their binding energies by up to 7%, though the cases that depend most on the k-mesh weren't among them. In 4 cases VASP, on the same structures, differed by up to 0.02 eV in the barrier (at most 8%) and up to 0.13 eV in the binding energy (29% of that one)."], "members": [{"member": "O in place of one Se of the upper face", "note": "In r²SCAN+rVV10 a minimum with an atom of the sheet out of its place lies 0.87 eV deeper. In its deepest minimum the guest has taken the site of one Mo, which it has pushed 2.1 Å away. That minimum still counts, as that atom keeps at least half of its bonds.", "r²SCAN+rVV10": 4.64, "HSE06+rVV10": 4.52, "rev-vdW-DF2": 4.38, "RPBE": 3.74}, {"member": "no defect", "note": "In r²SCAN+rVV10 a minimum with an atom of the sheet out of its place lies 0.89 eV deeper. In its deepest minimum the guest has taken the site of one Mo, which it has pushed 1.9 Å away. That minimum still counts, as that atom keeps at least half of its bonds. The top is a crossing of two electronic states, and not a smooth saddle. Other functionals would put that crossing elsewhere, so their single points there are probably too low. Another proposed path gave no reliable top, and could be lower.", "r²SCAN+rVV10": 3.68, "HSE06+rVV10": 4.33, "rev-vdW-DF2": 3.31, "RPBE": 2.32}, {"member": "one Mo vacancy", "r²SCAN+rVV10": 13.4, "HSE06+rVV10": 13.98, "rev-vdW-DF2": 12.66, "RPBE": 11.78}, {"member": "one Se vacancy in the upper face", "r²SCAN+rVV10": 6.9, "HSE06+rVV10": 7.21, "rev-vdW-DF2": 6.64, "RPBE": 5.77}, {"member": "two Se vacancies, one in each face and as close as they can be", "r²SCAN+rVV10": 6.27, "HSE06+rVV10": 6.64, "rev-vdW-DF2": 6.03, "RPBE": 5.17}, {"member": "a vacancy of one Mo and three of its Se neighbours (cut from the upper face)", "r²SCAN+rVV10": 8.39, "HSE06+rVV10": 8.52, "rev-vdW-DF2": 8.0, "RPBE": 7.4}, {"member": "two neighbouring empty Se columns", "note": "In its deepest minimum the guest has taken the site of one Mo, which it has pushed 1.9 Å away. That minimum still counts, as that atom keeps at least half of its bonds.", "r²SCAN+rVV10": 7.18, "HSE06+rVV10": 7.53, "rev-vdW-DF2": 6.86, "RPBE": 5.98}, {"member": "a vacancy of one Mo and all its six Se neighbours", "note": "In its deepest minimum the guest has opened a bond of the sheet, and pushed one Se 1.7 Å from its site. That minimum still counts, as each atom keeps at least half of its bonds. ", "r²SCAN+rVV10": 9.31, "HSE06+rVV10": 9.17, "rev-vdW-DF2": 9.02, "RPBE": 8.57}], "agreement": {"margin": 0.1, "all methods": {"on_each_member's_sign": {"agree": 8, "disagree": 0}, "on_each_pair's_order": {"agree": 28, "disagree": 0}}, "HSE06+rVV10 against r²SCAN+rVV10": {"on_each_member's_sign": {"agree": 8, "disagree": 0}, "on_each_pair's_order": {"agree": 28, "disagree": 0}, "mean_difference": 0.266, "mean_absolute_difference_as_percent_of_the_mean_size": 4.4, "mean_absolute_difference_in_changes_between_members_as_percent_of_their_mean_size": 10.0}, "rev-vdW-DF2 against r²SCAN+rVV10": {"on_each_member's_sign": {"agree": 8, "disagree": 0}, "on_each_pair's_order": {"agree": 28, "disagree": 0}, "mean_difference": -0.359, "mean_absolute_difference_as_percent_of_the_mean_size": 4.8, "mean_absolute_difference_in_changes_between_members_as_percent_of_their_mean_size": 4.6}, "RPBE against r²SCAN+rVV10": {"on_each_member's_sign": {"agree": 8, "disagree": 0}, "on_each_pair's_order": {"agree": 28, "disagree": 0}, "mean_difference": -1.13, "mean_absolute_difference_as_percent_of_the_mean_size": 15.1, "mean_absolute_difference_in_changes_between_members_as_percent_of_their_mean_size": 9.3}}}]}